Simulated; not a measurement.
{"case": "Al in place of Ga at the interface of Pt(311) on GaN(10-10)", "method": "The results below are calculated by density functional theory, and not measured. Each follows the name of its functional. The learned potential PET-MAD relaxed 83 starting structures. From its lowest, r²SCAN in our DFT code (PAW, 500 eV, Gaussian smearing of 0.1 eV) relaxed 11 to 0.02 eV/Å on a shifted 4×3 k-mesh, and gave the listed sites' values on 7×5. The slab has a dipole correction. Its two ends are held, at the distance that PET-MAD's relaxation or else the clean cell gave, unless r²SCAN's stress across it was over 0.3 GPa and so reset that. HSE06, also in our DFT code, ran on the whole cell at r²SCAN's structures. Its value is its difference from r²SCAN on 4×3, added to r²SCAN's. Taking that on 2×2 instead moves the energies and shifts that are given by up to 0.01 eV. For 4 of HSE06's sites our DFT code warned that a state with a gap or unpaired electrons might lie lower, which wasn't pursued. Band edges are the bulk crystal's in the same functional, placed in the cell by the potential at its atoms. For the lower density, only each region's lowest site, and any undistorted rival of a distorted one, were relaxed again by r²SCAN in a wider cell, with spin where they had it and values on 3×3. The meshes leave a change of under about 0.03 eV between the densities unresolved. A site has spin only where a moment is given. Nothing has spin–orbit coupling.", "check_against_measurements": "Too few measurements were found to check this method on compounds: r²SCAN missed 5 measured shifts of the barrier, all but one by hydrogen at an unknown density, by 0.06 eV (root mean square), against 0.14 eV for guessing no change. At contacts on Si and Ge the same method failed its checks of both segregation energies and shifts. No measurement tested a segregation or partition energy at a contact on a compound, which site is lowest, the barriers themselves, or any value in HSE06 or at the lower density.", "numerical_checks": "In 24 cases at contacts, r²SCAN single points in VASP came within 0.08 eV of our DFT code's for one segregation energy each and any shift, and a finer k-mesh moved those by up to 0.04 eV. A longer search found no lower site for that energy but for a form of Se in Si that only a dense sheet can take. A slab thinner by a fifth moved four dopants' energies at one contact by up to 0.07 eV from the semiconductor's interior and 0.13 eV from the metal's.", "limits": "This is one ordered interface at 0 K, with one dopant atom in each cell. It has no steps, dislocations, vacancies, clusters or second phases, which can dominate a real sample, and nothing tests whether so much of the dopant would dissolve.", "interface": "Calculated figures here are r²SCAN's, unless another method is named. Pt (fcc, space group Fm-3m, with a = 3.94 Å before straining) is laid with its (311) face on GaN(10-10), and its [1 −2 −1] direction along the semiconductor's [1 −2 1 0]. The semiconductor has r²SCAN's own lattice, and the contact is strained to fit it, by −1.1% along that direction and −2.8% across it. That leaves it under a mean compression of 3.6 GPa, which a relaxed film lacks. That stress raises a dopant's energy inside the contact by about 0.11 eV for each 5 Å³ that it adds, and does the opposite for one that shrinks the crystal. This orientation was picked because it fits a small cell, and needn't be the one in which a real film grows. The GaN ends in a plane of 3 Ga and 3 N. The next plane has 1 Pt, and the one over it 4 Pt. At the interface, 1 Pt lies off the contact's own sites, and is counted with it. The bonds from the semiconductor to the contact, up to 1.2 times the sum of the covalent radii, are 4 Ga–Pt of 2.41 to 2.87 Å and 3 N–Pt of 2.08 to 2.10 Å. The contact lacks 1 Pt, whose site 2.3 Å over the boundary is empty. The slab has 23 Å of the semiconductor under 15 Å of the contact. The contact's far face is held on the strained crystal's sites, and is bare. Hydrogen closes every bond of the semiconductor's far face. The learned potential PET-MAD searched over where the contact begins and how the two lie, with single atoms of Pt added or removed, and r²SCAN relaxed 10 of its lowest structures. The lowest of those was taken. Short anneals with that potential then found no lower arrangement of the same atoms. The search may have missed a lower structure, and kept only abrupt ones, so any mixing or further reaction of the two crystals is left out. The structure wasn't compared with a measured one.", "definitions": "The segregation energy is that of the cell with Al on the lowest site found at the interface, less that with it on the lowest found in one side's interior, both in place of Ga. It is negative where the dopant prefers the interface, which reaches from about 4.0 Å under the boundary to 4.1 Å over it. The boundary is the height at which GaN, below, meets Pt. The energies in sites count from that lowest site at the interface. Every cell is neutral and has one dopant, so in an interior too the dopants form a sheet. Its carriers can pass to the other side, 1 to 2 nm away, so that reference isn't a bulk crystal's at a set Fermi level. The shift is the doped cell's barrier for electrons less the clean cell's, from the electrostatic potential at the deep atoms of each side, so that it includes any band bending in the first 1 to 2 nm. The barrier for holes changes by as much the other way. A barrier lies between the Fermi level and a band edge of bulk GaN, and is negative where the Fermi level is in that band. It wasn't tried in place of N or Pt or as an interstitial, where it may lie lower.", "dopant_density_in_1e14_per_cm2": 2.02, "segregation_energy_eV": {"from the interior of GaN": {"r2SCAN": -0.07, "HSE06": -0.08}}, "electron_barrier_shift_eV": {"r2SCAN": 0.03, "HSE06": 0.02}, "lowest_site_at_the_interface": {"relaxed_in": "r2SCAN", "place": "the second atomic layer of GaN", "sort": "in place of Ga", "height_over_the_boundary_A": -1.9, "neighbours": "4 N at 1.87 to 1.89 Å", "replaces_atom": 101}, "barriers_eV": {"r2SCAN": {"clean": {"for electrons": 1.44, "for holes": 0.92}, "doped": {"for electrons": 1.47, "for holes": 0.89}}, "HSE06": {"clean": {"for electrons": 1.94, "for holes": 1.25}, "doped": {"for electrons": 1.96, "for holes": 1.23}}}, "at_a_lower_density_in_r2SCAN": {"dopant_density_in_1e14_per_cm2": 0.67, "segregation_energy_eV": {"from the interior of GaN": -0.06}, "electron_barrier_shift_eV": 0.01, "neighbours_at_the_interface": "4 N at 1.87 to 1.89 Å"}, "sites": [{"relaxed_in": "r2SCAN", "place": "the interior of GaN", "sort": "in place of Ga", "height_over_the_boundary_A": -12.9, "neighbours": "4 N at 1.89 to 1.91 Å", "replaces_atom": 55, "counts_as_the_interface": false, "energy_eV": {"r2SCAN": 0.07, "HSE06": 0.08}}, {"relaxed_in": "r2SCAN", "place": "the sixth atomic layer of GaN", "sort": "in place of Ga", "height_over_the_boundary_A": -7.4, "neighbours": "4 N at 1.89 to 1.91 Å", "replaces_atom": 73, "counts_as_the_interface": false, "energy_eV": {"r2SCAN": 0.06}}, {"relaxed_in": "r2SCAN", "place": "the third atomic layer of GaN", "sort": "in place of Ga", "height_over_the_boundary_A": -3.8, "neighbours": "4 N at 1.87 to 1.90 Å", "replaces_atom": 89, "counts_as_the_interface": true, "energy_eV": {"r2SCAN": 0.05, "HSE06": 0.06}, "electron_barrier_shift_eV": {"r2SCAN": 0.0, "HSE06": 0.0}}, {"relaxed_in": "r2SCAN", "place": "the third atomic layer of GaN", "sort": "in place of Ga", "height_over_the_boundary_A": -3.7, "neighbours": "4 N at 1.88 to 1.91 Å", "replaces_atom": 109, "counts_as_the_interface": true, "energy_eV": {"r2SCAN": 0.08}, "electron_barrier_shift_eV": {"r2SCAN": 0.01}}, {"relaxed_in": "r2SCAN", "place": "the second atomic layer of GaN", "sort": "in place of Ga", "height_over_the_boundary_A": -1.9, "neighbours": "4 N at 1.87 to 1.89 Å", "replaces_atom": 101, "counts_as_the_interface": true, "energy_eV": {"r2SCAN": 0.0, "HSE06": 0.0}, "electron_barrier_shift_eV": {"r2SCAN": 0.03, "HSE06": 0.02}}, {"relaxed_in": "r2SCAN", "place": "the second atomic layer of GaN", "sort": "in place of Ga", "height_over_the_boundary_A": -1.9, "neighbours": "4 N at 1.88 to 1.90 Å", "replaces_atom": 91, "counts_as_the_interface": true, "energy_eV": {"r2SCAN": 0.04, "HSE06": 0.03}, "electron_barrier_shift_eV": {"r2SCAN": 0.03, "HSE06": 0.03}}, {"relaxed_in": "r2SCAN", "place": "the first atomic layer of GaN", "sort": "in place of Ga", "height_over_the_boundary_A": -1.0, "neighbours": "3 N at 1.90 to 1.92 Å and 3 Pt at 2.59 to 3.01 Å", "replaces_atom": 93, "counts_as_the_interface": true, "energy_eV": {"r2SCAN": 0.3}, "electron_barrier_shift_eV": {"r2SCAN": 0.03}}], "change_in_an_electrons_potential_energy": {"about": "In r²SCAN, with the dopant on that lowest site: the median over the other atoms in slices of 4 Å, against the deep atoms of GaN.", "height_over_the_boundary_A": [-24, -22, -18, -14, -10, -6, -2, 2, 6, 10, 14], "eV": [0.0, 0.0, 0.0, 0.0, 0.0, 0.0, 0.0, -0.03, -0.03, -0.03, -0.03]}, "structures": {"about": "Cartesian positions in Å, both relaxed in r²SCAN. The doped one has the lowest site at the interface, and began from PET-MAD's relaxed structure. Atoms count from 1.", "cell": [[3.1829, 5.1839, 0.0], [-6.3657, 5.1839, 0.0], [0.0, 0.0, 54.2164]], "boundary_z": 32.01, "held_atoms": [1, 2, 3, 4, 17, 18, 19, 20, 33, 34, 35, 36, 49, 50, 51, 52, 53, 54, 141, 142, 149, 150, 157, 158, 165, 166], "clean": ["Ga 0.003 0.055 7.989", "N -3.180 8.450 8.123", "Ga -4.771 7.757 9.000", "N -4.771 5.823 8.976", "Ga -4.773 5.187 10.806", "N -1.590 8.416 10.818", "Ga -3.182 7.775 11.741", "N -3.182 5.823 11.734", "Ga -3.183 5.186 13.571", "N -3.183 3.232 13.575", "Ga -1.592 7.777 14.494", "N -1.592 5.824 14.492", "Ga -1.594 5.186 16.330", "N -1.594 3.233 16.331", "Ga -3.186 2.594 17.249", "N -0.002 5.825 17.249", "Ga 0.003 5.239 7.989", "N 0.003 3.266 8.123", "Ga -1.588 2.573 9.001", "N 1.595 5.823 8.976", "Ga 1.593 5.187 10.806", "N 1.593 3.232 10.818", "Ga 0.001 2.591 11.741", "N 0.001 0.639 11.734", "Ga -6.366 5.186 13.571", "N -3.183 8.416 13.575", "Ga -4.775 7.777 14.494", "N -4.775 5.824 14.492", "Ga -4.776 5.186 16.330", "N -1.594 8.417 16.331", "Ga -3.185 7.778 17.250", "N -3.185 5.825 17.249", "Ga -3.180 5.239 7.989", "N -3.180 3.266 8.123", "Ga -1.588 7.757 9.000", "N -1.588 5.823 8.976", "Ga -1.590 5.187 10.806", "N -1.590 3.232 10.818", "Ga -3.182 2.591 11.741", "N 0.001 5.823 11.734", "Ga 0.000 5.186 13.571", "N -0.001 3.233 13.575", "Ga -1.592 2.593 14.494", "N 1.591 5.824 14.492", "Ga 1.589 5.186 16.330", "N 1.589 3.233 16.331", "Ga -0.002 2.594 17.249", "N -0.002 0.641 17.249", "H 0.003 0.512 6.500", "H -3.180 8.093 7.168", "H 0.004 5.696 6.500", "H 0.003 2.909 7.168", "H -3.180 5.697 6.500", "H -3.180 2.909 7.168", "Ga -0.004 5.186 19.086", "N -0.004 3.233 19.086", "Ga -1.596 2.594 20.004", "N 1.587 5.825 20.005", "Ga 1.585 5.186 21.843", "N 1.585 3.233 21.843", "Ga -0.008 2.594 22.761", "N -0.009 0.641 22.765", "Ga 3.170 5.188 24.605", "N -3.191 8.418 24.598", "Ga -3.187 5.186 19.088", "N -3.187 3.233 19.087", "Ga -1.595 7.779 20.006", "N -1.595 5.826 20.006", "Ga -1.596 5.187 21.843", "N -1.597 3.234 21.841", "Ga -3.186 2.595 22.762", "N -0.005 5.826 22.762", "Ga -0.007 5.187 24.600", "N -0.011 3.234 24.596", "Ga -6.369 5.186 19.087", "N -3.187 8.417 19.087", "Ga -4.779 7.778 20.006", "N -4.778 5.825 20.008", "Ga -4.780 5.187 21.847", "N -1.596 8.418 21.845", "Ga -3.189 7.779 22.761", "N -3.186 5.826 22.764", "Ga -3.186 5.187 24.603", "N -3.184 3.234 24.599", "Ga 1.579 2.598 25.512", "N -4.782 5.829 25.510", "Ga -4.785 5.186 27.345", "N -1.593 8.418 27.337", "Ga -3.191 7.770 28.231", "N -3.190 5.826 28.246", "Ga -3.184 5.212 30.094", "N -3.186 3.259 30.089", "Ga -1.627 7.899 31.062", "N -1.657 5.940 31.061", "Ga -1.595 2.595 25.527", "N 1.576 5.827 25.530", "Ga 1.567 5.197 27.377", "N 1.577 3.245 27.344", "Ga 0.008 2.612 28.294", "N -0.010 0.662 28.254", "Ga -3.205 10.353 30.075", "N -3.207 8.422 30.034", "Ga -4.743 7.758 31.079", "N -4.803 5.825 30.945", "Ga -1.595 7.776 25.508", "N -1.592 5.822 25.527", "Ga -1.588 5.181 27.370", "N -1.593 3.229 27.372", "Ga -0.017 7.768 28.272", "N -0.019 5.814 28.350", "Ga -0.033 5.197 30.253", "N 0.025 3.252 30.167", "Ga -1.600 2.587 30.979", "N 1.622 5.834 31.016", "Pt 2.011 5.573 33.048", "Pt 0.577 2.207 34.222", "Pt 2.153 4.237 35.492", "Pt -5.792 6.114 36.656", "Pt -4.216 8.026 37.919", "Pt -1.785 3.054 33.333", "Pt -0.183 4.943 34.361", "Pt -1.847 1.635 35.580", "Pt -0.261 3.526 36.775", "Pt 1.338 5.441 37.948", "Pt -2.341 5.676 33.024", "Pt -1.047 7.704 34.253", "Pt -2.661 4.301 35.515", "Pt -1.091 6.170 36.737", "Pt -2.664 2.859 37.962", "Pt -4.751 4.704 32.700", "Pt -3.456 6.788 35.441", "Pt -1.843 8.773 36.655", "Pt -3.439 5.450 37.940", "Pt -3.514 8.194 33.199", "Pt -5.812 4.751 39.122", "Pt -4.232 6.637 40.386", "Pt -2.640 8.533 41.590", "Pt -4.232 5.237 42.849", "Pt -2.639 7.140 44.046", "Pt -4.255 3.844 45.312", "Pt -2.698 5.725 46.494", "Pt -1.103 7.622 47.716", "Pt -0.257 2.157 39.173", "Pt 1.342 4.051 40.374", "Pt -0.246 0.752 41.588", "Pt 1.346 2.649 42.826", "Pt -3.428 9.728 44.034", "Pt -5.047 6.437 45.300", "Pt -3.494 8.317 46.494", "Pt -5.081 5.030 47.716", "Pt -1.063 4.747 39.201", "Pt 0.533 6.641 40.410", "Pt -1.051 3.346 41.629", "Pt 0.549 5.241 42.846", "Pt -1.037 1.950 44.044", "Pt 0.526 3.844 45.300", "Pt 2.076 5.725 46.494", "Pt 0.489 2.438 47.716", "Pt -1.850 7.338 39.165", "Pt -3.448 4.044 40.408", "Pt -1.849 5.941 41.624", "Pt -0.257 7.830 42.865", "Pt -1.843 4.544 44.053", "Pt -0.274 6.433 45.310", "Pt -1.902 3.133 46.494", "Pt -0.307 5.030 47.716"], "doped": ["Ga 0.003 0.055 8.017", "N -3.180 8.450 8.151", "Ga -4.771 7.757 9.029", "N -4.771 5.823 9.004", "Ga -4.772 5.187 10.834", "N -1.590 8.416 10.847", "Ga -3.181 7.774 11.769", "N -3.181 5.822 11.762", "Ga -3.182 5.184 13.600", "N -3.182 3.231 13.604", "Ga -1.591 7.775 14.522", "N -1.591 5.822 14.521", "Ga -1.592 5.183 16.359", "N -1.592 3.230 16.359", "Ga -3.184 2.591 17.278", "N -0.001 5.822 17.278", "Ga 0.003 5.239 8.017", "N 0.003 3.266 8.151", "Ga -1.588 2.573 9.029", "N 1.595 5.823 9.004", "Ga 1.593 5.187 10.834", "N 1.593 3.232 10.847", "Ga 0.002 2.590 11.770", "N 0.002 0.638 11.762", "Ga -6.365 5.185 13.600", "N -3.182 8.415 13.604", "Ga -4.774 7.775 14.522", "N -4.774 5.822 14.521", "Ga -4.775 5.183 16.359", "N -1.592 8.414 16.359", "Ga -3.183 7.775 17.279", "N -3.184 5.822 17.279", "Ga -3.180 5.239 8.017", "N -3.180 3.266 8.151", "Ga -1.588 7.757 9.029", "N -1.588 5.823 9.004", "Ga -1.590 5.187 10.834", "N -1.590 3.232 10.847", "Ga -3.181 2.590 11.769", "N 0.002 5.822 11.762", "Ga 0.001 5.185 13.600", "N 0.001 3.231 13.604", "Ga -1.591 2.591 14.522", "N 1.592 5.822 14.521", "Ga 1.591 5.183 16.359", "N 1.591 3.230 16.360", "Ga -0.001 2.591 17.278", "N 0.000 0.638 17.278", "H 0.003 0.512 6.528", "H -3.180 8.093 7.196", "H 0.004 5.696 6.528", "H 0.003 2.909 7.196", "H -3.180 5.697 6.528", "H -3.180 2.909 7.196", "Ga -0.002 5.183 19.116", "N -0.002 3.230 19.115", "Ga -1.593 2.591 20.033", "N 1.590 5.822 20.035", "Ga 1.588 5.182 21.872", "N 1.587 3.229 21.871", "Ga -0.005 2.590 22.789", "N -0.006 0.637 22.795", "Ga 3.173 5.183 24.635", "N -3.189 8.413 24.626", "Ga -3.185 5.183 19.117", "N -3.185 3.230 19.116", "Ga -1.593 7.775 20.035", "N -1.593 5.822 20.036", "Ga -1.594 5.183 21.874", "N -1.594 3.231 21.869", "Ga -3.183 2.591 22.790", "N -0.002 5.822 22.793", "Ga -0.002 5.182 24.631", "N -0.008 3.230 24.624", "Ga -6.367 5.183 19.116", "N -3.185 8.414 19.116", "Ga -4.777 7.774 20.034", "N -4.776 5.821 20.037", "Ga -4.778 5.183 21.877", "N -1.594 8.413 21.874", "Ga -3.187 7.774 22.790", "N -3.185 5.821 22.795", "Ga -3.185 5.183 24.635", "N -3.180 3.230 24.628", "Ga 1.581 2.593 25.540", "N -4.783 5.824 25.545", "Ga -4.788 5.188 27.382", "N -1.590 8.418 27.362", "Ga -3.186 7.774 28.259", "N -3.184 5.829 28.269", "Ga -3.183 5.209 30.114", "N -3.181 3.256 30.110", "Ga -1.628 7.904 31.071", "N -1.655 5.945 31.074", "Ga -1.592 2.590 25.554", "N 1.582 5.821 25.566", "Ga 1.575 5.191 27.414", "N 1.576 3.236 27.372", "Ga 0.009 2.597 28.321", "N -0.008 0.639 28.331", "Al -3.195 10.353 30.108", "N -3.202 8.471 30.049", "Ga -4.735 7.760 31.076", "N -4.825 5.827 30.923", "Ga -1.592 7.772 25.534", "N -1.589 5.819 25.553", "Ga -1.585 5.178 27.395", "N -1.588 3.223 27.398", "Ga -0.014 7.765 28.292", "N -0.018 5.814 28.369", "Ga -0.024 5.201 30.270", "N 0.026 3.258 30.185", "Ga -1.592 2.573 30.988", "N 1.656 5.820 30.996", "Pt 2.023 5.569 33.044", "Pt 0.578 2.211 34.232", "Pt 2.153 4.239 35.492", "Pt -5.793 6.114 36.661", "Pt -4.216 8.027 37.920", "Pt -1.780 3.052 33.338", "Pt -0.179 4.949 34.353", "Pt -1.847 1.635 35.580", "Pt -0.261 3.528 36.773", "Pt 1.337 5.442 37.949", "Pt -2.348 5.670 33.032", "Pt -1.046 7.710 34.243", "Pt -2.661 4.302 35.514", "Pt -1.089 6.170 36.733", "Pt -2.662 2.860 37.962", "Pt -4.772 4.723 32.700", "Pt -3.455 6.791 35.448", "Pt -1.841 8.773 36.656", "Pt -3.438 5.451 37.940", "Pt -3.516 8.188 33.202", "Pt -5.812 4.751 39.124", "Pt -4.232 6.638 40.386", "Pt -2.639 8.534 41.589", "Pt -4.232 5.237 42.848", "Pt -2.639 7.140 44.045", "Pt -4.255 3.844 45.311", "Pt -2.698 5.725 46.494", "Pt -1.103 7.622 47.716", "Pt -0.256 2.158 39.174", "Pt 1.342 4.051 40.375", "Pt -0.246 0.752 41.589", "Pt 1.346 2.649 42.827", "Pt -3.428 9.728 44.034", "Pt -5.047 6.437 45.300", "Pt -3.494 8.317 46.494", "Pt -5.081 5.030 47.716", "Pt -1.062 4.748 39.199", "Pt 0.534 6.642 40.410", "Pt -1.050 3.347 41.628", "Pt 0.549 5.241 42.847", "Pt -1.037 1.950 44.044", "Pt 0.526 3.844 45.300", "Pt 2.076 5.725 46.494", "Pt 0.489 2.438 47.716", "Pt -1.848 7.338 39.163", "Pt -3.447 4.044 40.406", "Pt -1.848 5.941 41.623", "Pt -0.256 7.830 42.864", "Pt -1.843 4.545 44.052", "Pt -0.274 6.433 45.310", "Pt -1.902 3.133 46.494", "Pt -0.307 5.030 47.716"]}, "run_times": ["r²SCAN relaxation in our DFT code, 12 runs (166 atoms): 568 to 818 s each on 16 vCPUs (AMD EPYC).", "search of the dopant's sites with the learned potential PET-MAD (166 atoms): 266 s on 16 vCPUs (Intel Xeon).", "r²SCAN single point in our DFT code, 22 runs (166 atoms): 98 to 1,651 s each on 16 vCPUs (AMD EPYC, Intel Xeon).", "HSE06 single point in our DFT code, 5 runs (166 atoms): 546 to 1,030 s each on 60 vCPUs (Intel Xeon).", "HSE06 single point in our DFT code, 5 runs (166 atoms): 189 to 229 s each on 32 vCPUs (AMD EPYC).", "r²SCAN relaxation in our DFT code, 6 runs (498 atoms): 1,014 to 1,664 s each on 60 vCPUs (Intel Xeon).", "r²SCAN single point in our DFT code, 3 runs (498 atoms): 662 to 1,803 s each on 60 vCPUs (Intel Xeon).", "r²SCAN band edges of a bulk crystal in our DFT code, 2 runs (4 atoms): 7 to 9 s each on 16 vCPUs (AMD EPYC).", "HSE06 band edges of a bulk crystal in our DFT code (4 atoms): 11 s on 16 vCPUs (AMD EPYC)."]}